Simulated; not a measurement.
{"formula": "SnI4", "space_group": "P-43m", "property": "relaxed structure and formation energy", "method": {"name": "r²SCAN+rVV10", "program": "dft", "known_error": "On crystals of molecules or chains in our tests, it missed measured formation enthalpies by 0.07 eV per atom and volumes by 3% on average. Its competing phases and elements may have used any of our builds. Put on one zero, their energies agreed within 0.13 meV per atom in nine of ten, but about one magnetic run in fifty ended in another state."}, "notes": ["A learned potential took the relaxation's first steps, and DFT finished it. No distortion of lower symmetry was looked for, except any that an order of spins or orbitals brings, so the crystal may be unstable against one.", "The values with spin–orbit coupling rest on a further run, with no atom moved. All the others leave it out.", "The hull is built from a list of measured and predicted phases of these elements, in the same method. Most of those were relaxed by a learned potential and then loosely by DFT, which in a few left the potential's cell as it was.", "The cohesive energy is relative to free atoms, and not to free molecules.", "A real form can lie above another if it is made at high pressure or temperature. DFT can also misrank two forms, as r²SCAN puts rutile above anatase, and hcp Co above bcc.", "With spin–orbit coupling a gap in r²SCAN+rVV10 is usually too narrow, so it needn't be nearer the real one than the gap without."], "caution": "Some of these results are doubtful; see the notes after them.", "values": {"formation_energy_eV_per_atom": -0.372, "energy_above_hull_meV_per_atom": 31, "cohesive_energy_eV_per_atom": 2.23, "band_gap_eV": 1.11, "gap_is_direct": true, "least_direct_gap_eV": 1.11, "density_g_per_cm3": 4.62, "volume_Å3_per_atom": 45.03, "magnetic_order": "none", "formation_energy_with_spin_orbit_eV_per_atom": -0.368, "band_gap_with_spin_orbit_eV": 0.85, "least_direct_gap_with_spin_orbit_eV": 0.85, "dimensions_of_bonding": 0, "is_polar": false, "nearest_neighbours_Å": {"Sn–I": 2.69}, "neighbours": {"Sn": "4 I at 2.69 Å [SnI₄ tetrahedron]", "I": "1 Sn at 2.69 Å"}, "lowest_mixture_of_other_formulas": [{"formula": "SnI2", "space_group": "P3m1", "share_of_atoms": 0.6, "formation_energy_eV_per_atom": -0.523, "structure_is_by_analogy": true}, {"formula": "I2", "share_of_atoms": 0.4}]}, "measured": ["Measured on SnI4 (Pa-3): cohesive energy 1.91 eV per atom (heats of formation).", "Measured on SnI4 (cubic, Pa-3): density 4.473 g/cm³ (273 K).", "Measured on SnI4 (cubic, Pa-3): density 4.46 g/cm³ (298 K).", "Measured on SnI4 (cubic, Pa-3): density 4.46 g/cm³.", "Measured on SnI4 (Pa-3): formation enthalpy -214.3 kJ/mol, or -0.4442 eV/atom (298 K).", "Measured on SnI4 (Pa-3): formation enthalpy -214.3 kJ/mol (298 K).", "Measured on SnI4 (cubic, Pa-3): formation enthalpy -206.3 kJ/mol (298 K).", "Measured on SnI4 (Pa-3): optical gap 2.6 eV (film, UV-vis absorption).", "Measured on SnI4 (Pa-3): volume 46.07 Å³/atom (diffraction)."], "structure": {"cell": {"a": 6.084}, "sites": [["Sn", "1a", 0, 0, 0], ["I", "4e", 0.2549, 0.2549, 0.2549]], "relaxed_in": "r²SCAN+rVV10", "before_relaxation": {"source": "a calculated one from the Materials Project", "space_group": "P-43m", "cell": {"a": 6.364}, "sites": [["Sn", "1a", 0, 0, 0], ["I", "4e", 0.2438, 0.2438, 0.2438]]}}, "notes_on_the_results": {"notes": ["The strongest bonds, judged by their lengths, form separate SnI₄ groups, and the shortest contact between those is I–I at 4.22 Å.", "The formation energy is relative to grey Sn and solid I₂.", "The crystal lies 31 meV per atom above another structure of this formula, a measured one (COD 2310817) in space group Pa-3. That structure has a formation energy of −0.404 eV per atom and 44.6 Å³ per atom, and is listed with 40 atoms in its primitive cell. On its own mesh of k-points, that structure's gap is 2.2 eV in r²SCAN+rVV10.", "The relaxed crystal is itself among the listed phases, one from the Materials Project, and the Materials Project or the COD lists a sample in its space group.", "No moments survive from a start with parallel spins.", "The band gap is direct, at Γ. The conduction bands are as low at R, to within 0.01 eV.", "In our tests on crystals of molecules, so narrow a gap in r²SCAN+rVV10 was typically 25 to 40% narrower than HSE06's, which may itself be too narrow."]}, "run_times": {"relaxation_and_ground_state": ["r²SCAN+rVV10 single point, 2 runs (5 atoms): 10 s (32 k-points) and 14 s (54 k-points, spin-polarised) on 4 vCPUs (Intel Xeon).", "r²SCAN+rVV10 relaxation, 2 runs (5 atoms): 22 s (54 k-points, 6 steps) and 26 s (256 k-points, 5 steps) on 4 vCPUs (Intel Xeon).", "r²SCAN+rVV10 single point with band energies, 2 runs (5 atoms, 54 k-points): 8 s (bands at 4 k-points) and 10 s (bands at 19 k-points) on 4 vCPUs (Intel Xeon).", "r²SCAN+rVV10+SOC single point with band energies (5 atoms, 32 k-points, bands at 7 k-points): 27 s on 4 vCPUs (Intel Xeon).", "r²SCAN+rVV10+SOC single point with band energies (5 atoms, 32 k-points, with a search for the band edges over many further k-points): 6 s on 16 vCPUs (Intel Xeon).", "Together these used 9.4 vCPU-minutes."]}}